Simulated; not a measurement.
{"formula": "ErCuS2", "space_group": "Pnma", "property": "point defect", "of": {"defect": "Mg on Er's site"}, "method": {"name": "r²SCAN supercell at one k-point, searched from several starting structures in PBEsol, corrected for its size, and set against HSE06's band edges", "program": "VASP 6.6.1, with our DFT code for the band edges and the permittivity, and pydefect 0.10.1 for the correction", "known_error": "Twenty-four acceptors' levels were 0.26 eV from measured ones on average, and mostly too deep; formation energies were 0.5 eV off for Schottky and Frenkel pairs, nearly all in halides, and a like calculation of neutral oxygen vacancies was 0.8 eV off."}, "notes": ["Charges from +1 to −1 were calculated, in a supercell of 64 atoms whose images lie 10.0 Å apart. There, at one mean-value k-point, away from Γ, VASP relaxed nine defect structures with PBEsol, and then, with r²SCAN, the best at each charge that the defect held. A relaxation stops, often at its first step in the second functional, once it is predicted to gain under 4 meV more in the first or 8 meV in the second, and that gain is counted. One that runs out of steps may have up to 50 meV left. The size correction (after Kumagai and Oba) uses a static permittivity of 13.3 to 16.1 by axis.", "Aligned by the mean electrostatic potential, HSE06's valence-band top lies 0.63 eV below r²SCAN's, and its conduction-band bottom 0.10 eV above r²SCAN's, whose gap is 1.93 eV with the supercell's settings. The 4f electrons of Er are held in the core, so any band edge, level or trapping that they would bring is left out. Unless it is said below, a deep level stays put while those edges move, so its depth changes by that edge's shift.", "The remaining notes are on the crystal's structure and ground state.", "Er is calculated as trivalent, with its 4f electrons held in the core, so their moment and levels are left out. Its PAW file is pslibrary's, regenerated with an added f projector that was set by agreement with VASP.", "r²SCAN puts Cu's and Ag's filled d levels too high, so such a compound's gap is typically 0.6 to 1.1 eV too narrow, and can close."], "caution": "Some of these results are doubtful; see the notes after them.", "values": {"host_band_gap_eV": 2.66, "stable_charges": [0, -1], "further_charges_may_be_stable": true, "transition_levels": [{"charges": "0/-1", "above_valence_band_eV": null, "below_conduction_band_eV": null}], "formation_energy_with_fermi_level_at_valence_band_top_eV": {"+1": 1.91, "0": null, "-1": 1.28}, "formation_energy_with_fermi_level_in_mid_gap_eV": -0.05, "growth_for_these_energies": {"favours_the_defect": "most", "chemical_potentials_from_elements_at_0_K_eV": {"Mg": -2.9, "Er": -5.41}, "in_equilibrium_with": ["solid CuS from the Materials Project", "solid MgS from the Materials Project"]}}, "structure": {"cell": {"a": 13.278, "b": 3.911, "c": 6.214}, "sites": [["Er", "4c", 0.1341, 0.25, 0.0003], ["Cu", "4c", 0.4556, 0.25, 0.1215], ["S", "4c", 0.2956, 0.25, 0.2595], ["S", "4c", 0.4603, 0.25, 0.744]], "relaxed_in": "r²SCAN", "starting_structure": "a measured one from the Crystallography Open Database"}, "ground_state": {"method": "r²SCAN", "program": "our DFT code", "energy_above_hull_meV_per_atom": 0, "magnetic_order_without_4f_moments": "none"}, "notes_on_the_results": {"notes": ["The level (0/−1) isn't settled: at a charge of 0, the search for a trapped hole found only one that has at most a quarter of its orbital on any one atom, and whose depth this method can't give. It isn't known whether the defect can turn positive.", "At a charge of −1, it has 6 S at 2.49 to 2.83 Å, where Er had 6 S at 2.63 to 2.77 Å.", "At a charge of +1 it or the atoms near it can rearrange, but the best such structure that was found misses being stable by 0.68 eV where it comes nearest: it has 5 S at 2.44 to 2.56 Å, where Er had 6 S at 2.63 to 2.77 Å (of which 1 S is now 3.14 Å away), and lies 0.5 Å off the site, and 2 S atoms have moved 0.9 Å off their sites, and two S have formed a bond of 2.19 Å.", "These further numbers aren't settled. At a charge of 0 the search for a trapped hole found one that is bound by 0.04 eV, but only 20% of it lies on its leading atom. The distortion that traps the hole costs 0.44 eV, so that its light would peak at 2.18 eV.", "These numbers aren't settled, and are only for information. With the Fermi level at the valence-band top, the formation energy came out at 1.23 eV or less at a charge of 0. A bound isn't a run's energy, but that of the next charge with a weakly bound carrier added.", "With the Fermi level less than 1.38 eV below the conduction-band bottom its energy is below zero, so it would form until it had pushed the Fermi level back.", "Only the nearest neighbours are listed, so longer bonds may be left out. HSE06 often makes so wide a gap too narrow, by a few tenths of an eV or, in the widest, by over 2 eV, so levels may lie further from one edge or both than is given, and one just inside the true gap may be missed. The edges' error also passes into the formation energies of charged states, and of those with a shallow or localised carrier."]}, "run_times": {"this_property": ["Our DFT code, r²SCAN single point (16 atoms, 30 k-points): 10 s on 4 vCPUs (AMD EPYC).", "Our DFT code, HSE06 single point with band energies (16 atoms, 30 k-points, bands at 4 k-points): 2.3 min on 16 vCPUs (AMD EPYC).", "Our DFT code, r²SCAN single point with band energies (16 atoms, 64 k-points, bands at 4 k-points): 19 s on 4 vCPUs (AMD EPYC).", "Our DFT code, r²SCAN DFPT Γ-point phonons, permittivity and Born charges with their ground state (16 atoms, 48 k-points, 384-point k-mesh for the field's response in a reduced basis): 8.5 min on 16 vCPUs (AMD EPYC).", "pydefect, finite-size charge corrections, 12 runs: 1 to 2 s each on 4 vCPUs, summing to 21 s.", "Its runs, timed or not, include those on the perfect crystal, and any on an element, but not those behind its hull of competing phases."]}}